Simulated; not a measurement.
{"formula": "Cu2FeSnS4", "space_group": "P-42m", "property": "Mössbauer parameters", "of": {"nucleus": "119Sn"}, "method": {"name": "r²SCAN", "program": "dft", "known_error": "These runs use the DFT code's usual PAW data, as the ground state did."}, "notes": ["The parameters are for atoms at rest. Velocities are for the γ ray of 23.87 keV. The splitting has the sign of eQVzz, for the excited level's tabulated quadrupole moment Q of −132 mb (Stone, IAEA, INDC(NDS)-0833, 2021).", "The hyperfine field rests on the calculated magnetic order, leaves out its orbital and dipolar parts, and isn't given as a value. At Sb in Pd₂MnSb it was 15% too large (Phys. Rev. C 13, OSTI 7362589).", "The isomer shift is against CaSnO₃ or SnO₂, from the density at the nucleus by a straight line that is fitted to the measured shifts of 27 sites. How well it ranks similar crystals hasn't been tested.", "Spin–orbit coupling is left out, which can move the gradients at and beside Sn. In our tests it moved some heavy elements' by next to nothing, and Bi's in Bi₂Se₃ by over half.", "The gradients are those of the magnetic state, whose order, uneven filling of the orbitals or slight distortion can give a site a gradient or an asymmetry that the structure's symmetry forbids.", "The remaining notes are on the crystal's structure and ground state.", "r²SCAN can give a metal moments that are too large, or that the real one lacks, and can choose the wrong order."], "caution": "The crystal's structure or ground state is in some doubt; see the notes after the results.", "values": {"sites": {"Sn": {"isomer_shift_mm_per_s": 1.79, "quadrupole_splitting_mm_per_s": -0.11, "Vzz_1e21_V_per_m2": 1.34, "asymmetry": 0, "Vzz_axis": "along c", "contact_hyperfine_field_T": null}}}, "structure": {"cell": {"a": 5.442, "c": 5.313}, "sites": [["Cu", "2e", 0.5, 0, 0], ["Fe", "1b", 0.5, 0.5, 0.5], ["Sn", "1c", 0, 0, 0.5], ["S", "4n", 0.2613, 0.2613, 0.2358]], "relaxed_in": "r²SCAN", "starting_structure": "a calculated one from the Materials Project"}, "ground_state": {"method": "r²SCAN", "program": "dft", "energy_above_hull_meV_per_atom": 19, "magnetic_order": "antiferromagnetic"}, "notes_on_the_results": {"notes": ["At Sn the calculation gives a contact hyperfine field of zero.", "By Löwdin's projections in the DFT code, Sn's valence shell holds 1.29 s and 1.96 p electrons, of which the p orbital along the axis of Vzz holds 0.64 electrons, and the two across it 0.66 each on average. These counts move charge from anions to cations, so they compare only between sites with like neighbours, and to about 0.03 electron. In our tests an imbalance of under 0.2 electron followed the gradient poorly. In a few test crystals an s electron was worth about +3.6 mm/s of shift, and a p electron −0.4.", "The remaining notes are on the crystal's structure and ground state.", "The ground state's bands, in r²SCAN, touch or overlap only slightly, and that functional can close a real gap."]}, "run_times": {"this_property": ["r²SCAN single point with electric field gradients (16 atoms, 588 k-points, spin-polarised): 6.2 min on 4 vCPUs (Intel Xeon).", "r²SCAN single point with electric field gradients on a coarser k-mesh as a check (16 atoms, 300 k-points, spin-polarised): 4.7 min on 4 vCPUs (Intel Xeon).", "r²SCAN single point (16 atoms, 175 k-points, spin-polarised): 20 s on 16 vCPUs (AMD EPYC).", "Together these used 49 vCPU-minutes."]}}